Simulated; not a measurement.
{"formula": "Ba2Ho(BO3)2Cl", "space_group": "P2_1/m", "property": "dielectric response", "method": {"name": "r²SCAN perturbation theory, at 0 K", "program": "our DFT code", "known_error": "In our tests against measurements, in r²SCAN, electronic permittivities of main-group and closed-shell compounds were typically 4% too high (65 crystals), and static ones under 20 were 4% off (85, mostly measured at room temperature); in oxides with 4f in the core, three electronic ones were within 7% and four static ones under 30 were 1 to 22% off."}, "notes": ["The indices and the reflectance, at normal incidence, hold well below the gap and above the vibrations, and the polarisability is by Clausius and Mossotti's relation. A single permittivity is a mean over directions, and the single index and the reflectance follow from the mean electronic permittivity. The principal indices are listed lowest first, and the birefringence is their spread.", "Tensors have x along a and y in the plane of a and b, and a Born tensor is that of the atom at its site's listed position, with a row for each direction of the field. An element's sites are numbered in the structure's order.", "The listed frequencies are harmonic, at Γ and transverse, with each degenerate set given once. Stability away from Γ wasn't calculated.", "The remaining notes are on the crystal's structure and ground state.", "Ho is calculated as trivalent, with its 4f electrons held in the core, so their moment and levels are left out. Its PAW file is pslibrary's, regenerated with an added f projector that was set by agreement with VASP.", "The gap in r²SCAN is usually too narrow, but the 4f levels that are left out, above all Pr's and Tb's, can really lie inside a wide gap, and make the real one narrower still."], "values": {"static_permittivity": 11.1, "electronic_permittivity": 3.12, "ionic_permittivity": 7.95, "refractive_index": 1.77, "principal_refractive_indices": [1.709, 1.79, 1.797], "birefringence": 0.088, "reflectance_below_the_gap": 0.077, "electronic_polarisability_Å3_per_formula_unit": 18.8, "static_permittivity_tensor": [[9.52, 0, 0.38], [0, 12.7, 0], [0.38, 0, 11.0]], "electronic_permittivity_tensor": [[3.16, 0, -0.13], [0, 3.21, 0], [-0.13, 0, 2.99]], "born_charges_e": [{"site": "Ba1", "mean": 2.68, "tensor": [[2.89, 0, -0.11], [0, 2.71, 0], [-0.17, 0, 2.44]]}, {"site": "Ba2", "mean": 2.66, "tensor": [[2.44, 0, -0.33], [0, 2.68, 0], [-0.28, 0, 2.87]]}, {"site": "Ho", "mean": 3.89, "tensor": [[4.0, 0, -0.04], [0, 3.8, 0], [0.15, 0, 3.87]]}, {"site": "B1", "mean": 2.08, "tensor": [[1.88, 0, -1.11], [0, 2.91, 0], [-1.21, 0, 1.44]]}, {"site": "B2", "mean": 2.05, "tensor": [[2.93, 0, -0.39], [0, 2.71, 0], [-0.49, 0, 0.5]]}, {"site": "O1", "mean": -1.98, "tensor": [[-2.14, 0, 0.59], [0, -1.68, 0], [0.62, 0, -2.11]]}, {"site": "O2", "mean": -1.97, "tensor": [[-3.12, 0, 0.15], [0, -1.59, 0], [0.24, 0, -1.19]]}, {"site": "O3", "mean": -2.05, "tensor": [[-1.59, -0.2, 0.37], [-0.17, -2.63, 0.49], [0.36, 0.42, -1.93]]}, {"site": "O4", "mean": -2.01, "tensor": [[-2.11, 0.2, 0.25], [0.22, -2.47, -0.35], [0.23, -0.3, -1.43]]}, {"site": "Cl", "mean": -1.3, "tensor": [[-1.47, 0, -0.01], [0, -1.33, 0], [-0.03, 0, -1.09]]}], "infrared_active_frequencies_cm-1": [51, 55, 83, 90, 101, 102, 126, 135, 153, 156, 180, 182, 206, 207, 236, 237, 260, 282, 307, 311, 347, 563, 586, 602, 662, 748, 758, 946, 959, 1183, 1213, 1268, 1348], "permittivity_that_each_adds": [0.32, 0.1, 0.9, 1.75, 0.0, 0.12, 0.06, 0.39, 0.03, 0.93, 0.2, 0.24, 0.03, 0.31, 0.74, 0.6, 0.32, 0.01, 0.26, 0.22, 0.02, 0.0, 0.0, 0.01, 0.01, 0.04, 0.0, 0.0, 0.0, 0.13, 0.04, 0.1, 0.05], "other_optical_frequencies_cm-1": [55, 62, 71, 83, 85, 99, 102, 110, 124, 126, 138, 154, 166, 169, 185, 210, 225, 247, 251, 266, 266, 326, 336, 357, 584, 594, 596, 647, 747, 761, 944, 968, 1205, 1216, 1284, 1341], "highest_polar_longitudinal_frequency_cm-1": 1401}, "structure": {"cell": {"a": 6.412, "b": 5.297, "c": 11.283, "beta": 96.17}, "sites": [["Ba", "2e", 0.0915, 0.25, 0.205], ["Ba", "2e", 0.3433, 0.25, 0.5757], ["Ho", "2e", 0.3484, 0.25, 0.9138], ["B", "2e", 0.6232, 0.25, 0.2733], ["B", "2e", 0.7898, 0.25, 0.9278], ["O", "2e", 0.4761, 0.25, 0.3531], ["O", "2e", 0.9938, 0.25, 0.9075], ["O", "4f", 0.2921, 0.5272, 0.764], ["O", "4f", 0.3255, 0.5303, 0.0649], ["Cl", "2e", 0.8513, 0.25, 0.5869]], "relaxed_in": "r²SCAN", "starting_structure": "a measured one from the Crystallography Open Database"}, "ground_state": {"method": "r²SCAN", "program": "our DFT code", "energy_above_hull_meV_per_atom": 0, "magnetic_order_without_4f_moments": "none"}, "notes_on_the_results": {"notes": ["Of the 7.95 that the ions add to the mean permittivity, 1.75 comes from the vibration at 89 cm⁻¹ (kinetic energy 47% Cl, 34% Ba and 11% O), 0.93 from that at 156 cm⁻¹ (61% Cl, 20% Ba and 13% O) and 0.90 from that at 83 cm⁻¹ (62% Ba and 35% Cl). The lowest vibration that adds 0.1 or more is at 51 cm⁻¹ (54% Ba, 22% Ho and 15% Cl), and adds 0.32. The polar vibrations' mean frequency, weighted by what each adds and taken over inverse squares, is 112 cm⁻¹.", "The lowest optical vibration's kinetic energy is 54% Ba, 22% Ho and 15% Cl, and the highest one's 72% B and 28% O.", "The structure's symmetry forbids piezoelectricity."]}, "run_times": {"this_property": ["Our DFT code, r²SCAN DFPT Γ-point phonons, permittivity and Born charges with their ground state (24 atoms, 24 k-points): 9.2 min on 16 vCPUs (AMD EPYC)."]}}